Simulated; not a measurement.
{"formula": "Na3B7O12", "space_group": "P-1", "property": "spin–orbit splittings at the band edges", "method": {"name": "r²SCAN with spin–orbit coupling", "program": "dft", "known_error": "In our tests on 11 semiconductors with no atom heavier than tellurium, r²SCAN's split-off energies were typically 5% under the measured ones (in Carrier and Wei, arXiv:cond-mat/0403409), while its gaps are usually too narrow, and its spin splittings have had only one test against measurement (Sakano et al., arXiv:1205.3005)."}, "notes": ["The bands, and so the gap, were made self-consistent with spin–orbit coupling, with no atom moved.", "The crystal has an inversion, which with time reversal keeps every level twofold, so no band's spins are split.", "Coordinates of k are in the reciprocal axes of the conventional cell.", "The remaining notes are on the crystal's structure and ground state.", "The gap in r²SCAN is typically 20 to 30% too narrow, by our tests."], "values": {"r²SCAN_gap_without_the_coupling_eV": 5.54, "r²SCAN_gap_with_the_coupling_eV": 5.54, "valence_top_at": "near k = (0.21, 0.33, −0.46)", "conduction_bottom_at": "Γ", "valence_spin_splitting_meV": 0, "valence_spin_splitting_coefficient_α_eV_Å": 0, "conduction_spin_splitting_meV": 0, "conduction_spin_splitting_coefficient_α_eV_Å": 0}, "structure": {"cell": {"a": 6.649, "b": 8.226, "c": 8.867, "alpha": 95.55, "beta": 100.54, "gamma": 99.5}, "sites": [["Na", "2i", 0.0514, 0.0811, 0.2882], ["Na", "2i", 0.2659, 0.2293, 0.9786], ["Na", "2i", 0.4322, 0.268, 0.6638], ["B", "2i", 0.0989, 0.731, 0.2463], ["B", "2i", 0.1586, 0.4504, 0.2936], ["B", "2i", 0.1881, 0.4947, 0.725], ["B", "2i", 0.2729, 0.8708, 0.0487], ["B", "2i", 0.2886, 0.8468, 0.527], ["B", "2i", 0.4021, 0.9538, 0.8086], ["B", "2i", 0.4888, 0.3052, 0.3061], ["O", "2i", 0.045, 0.5946, 0.6839], ["O", "2i", 0.0994, 0.8154, 0.1067], ["O", "2i", 0.1242, 0.3375, 0.7595], ["O", "2i", 0.1735, 0.8572, 0.3846], ["O", "2i", 0.219, 0.5979, 0.2433], ["O", "2i", 0.2396, 0.9221, 0.9052], ["O", "2i", 0.2756, 0.3315, 0.3165], ["O", "2i", 0.2837, 0.9614, 0.65], ["O", "2i", 0.3946, 0.5411, 0.7325], ["O", "2i", 0.4122, 0.7305, 0.5431], ["O", "2i", 0.4638, 0.1655, 0.1883], ["O", "2i", 0.4706, 0.8771, 0.1342]], "relaxed_in": "r²SCAN", "starting_structure": "a measured one from the Crystallography Open Database"}, "ground_state": {"method": "r²SCAN", "program": "dft", "energy_above_hull_meV_per_atom": 0, "magnetic_order": "none"}, "notes_on_the_results": {"notes": ["Without the coupling, neither edge is a threefold level that lies clear of the other bands, so no split-off energy is given."]}, "run_times": {"this_property": ["r²SCAN+SOC single point with band energies (44 atoms, 24 k-points, with a search for the band edges over many further k-points): 31 s on 16 vCPUs (AMD EPYC)."]}}